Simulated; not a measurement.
{"formula": "Sr4SeS3", "space_group": "C2/m", "property": "point defect", "of": {"defect": "N on Se's site"}, "method": {"name": "HSE06 supercell at one k-point, with the atoms held where r²SCAN+rVV10 left them after a search in PBEsol, and corrected for its size", "program": "VASP 6.6.1, with our DFT code for the band gap and the permittivities, and pydefect 0.10.1 for the correction"}, "notes": ["Charges from +1 to −1 were calculated, in a supercell of 48 atoms whose images lie 11.4 Å apart. There, at one mean-value k-point, away from Γ, VASP relaxed ten defect structures with PBEsol, and then, with r²SCAN+rVV10, the best at each charge that the defect held. A relaxation stops, often at its first step in the second functional, once it is predicted to gain under 4 meV more in the first or 8 meV in the second, and that gain is counted. One that runs out of steps may have up to 50 meV left. The size correction (after Kumagai and Oba) uses a static permittivity of 10.3.", "Each charge's spin was chosen at a k-point that splits degenerate levels, and in PBEsol unless another came close there, so a higher one may be the true one. Only the nearest neighbours are listed, so longer bonds may be left out.", "The remaining notes are on the crystal's structure and ground state.", "The gap in r²SCAN+rVV10 is typically 20 to 30% too narrow, by our tests."], "caution": "Some of these results are doubtful; see the notes after them.", "values": {"host_band_gap_eV": 3.27, "stable_charges": [1, 0, -1], "transition_levels": [{"charges": "+1/0", "above_valence_band_eV": 0.77, "below_conduction_band_eV": 2.51}, {"charges": "0/-1", "above_valence_band_eV": 1.69, "below_conduction_band_eV": 1.59}]}, "structure": {"cell": {"a": 14.241, "b": 4.293, "c": 7.44, "beta": 100.04}, "sites": [["Sr", "4i", 0.1255, 0, 0.3804], ["Sr", "4i", 0.3714, 0, 0.129], ["Se", "2a", 0, 0, 0], ["S", "2d", 0, 0.5, 0.5], ["S", "4i", 0.2514, 0, 0.7491]], "relaxed_in": "r²SCAN+rVV10", "starting_structure": "a calculated one from the Materials Project"}, "ground_state": {"method": "r²SCAN+rVV10", "program": "our DFT code", "energy_above_hull_meV_per_atom": 5, "magnetic_order": "none"}, "notes_on_the_results": {"notes": ["VASP then ran HSE06 on three of the defect's structures and on the perfect cell, with the atoms held. Those are the states that were stable in r²SCAN or might become so, and the hybrid hasn't tested any other charge. The valence-band top is the perfect cell's highest level, moved by r²SCAN's step from its k-point to the true top, and the gap of 3.3 eV is HSE06's by our DFT code.", "As the Fermi level rises through the gap, the defect's charge goes from +1 to 0, then −1. (+1/0) lies 0.77 eV above the valence-band top and 2.51 eV below the conduction-band bottom. (0/−1) lies 1.69 eV above the valence-band top and 1.59 eV below the conduction-band bottom.", "Counting from the valence-band top, the study from r²SCAN+rVV10's energies, in the same gap, has (+1/0) at 0.60 eV; (0/−1) at 1.61 eV.", "At a charge of −1, it has 6 Sr at 2.73 to 2.76 Å, where Se had 6 Sr at 3.08 Å. At a charge of 0, with one unpaired electron and 95% of the atoms' spin on one N, it has 6 Sr at 2.88 to 2.91 Å, where Se had 6 Sr at 3.08 Å. At a charge of +1, with two unpaired electrons and 94% of the atoms' spin on one N, it has 6 Sr at 3.07 to 3.11 Å, where Se had 6 Sr at 3.08 Å.", "HSE06 often makes so wide a gap too narrow, by a few tenths of an eV or, in the widest, by over 2 eV, so levels may lie further from one edge or both than is given, and one just inside the true gap may be missed."], "on_the_method": {"known_error": "Only two deep acceptors' levels were checked, which were 0.06 and 0.13 eV deeper than measured."}}, "run_times": {"this_property": ["Our DFT code, r²SCAN single point, 2 runs (8 atoms): 8 s (48 k-points) and 12 s (200 k-points) on 4 vCPUs (AMD EPYC).", "Our DFT code, r²SCAN single point with band energies, 3 runs (8 atoms, 48 k-points): from 8 s (bands at 15 k-points) to 19 s (bands at 97 k-points) on 4 vCPUs (AMD EPYC), summing to 37 s.", "Our DFT code, HSE06 single point (8 atoms, 48 k-points): 23 s on 16 vCPUs (AMD EPYC).", "Our DFT code, r²SCAN single point with band energies (8 atoms, 80 k-points, bands at 4 k-points): 8 s on 4 vCPUs (AMD EPYC 9R45).", "Our DFT code, r²SCAN DFPT Γ-point phonons, permittivity and Born charges with their ground state (8 atoms, 48 k-points, further k-points of its own for the field's response): 2.2 min on 4 vCPUs (Intel Xeon Platinum 8488C).", "pydefect, finite-size charge corrections, 11 runs: 1 to 3 s each on 4 vCPUs, summing to 17 s.", "Its runs, timed or not, include those on the perfect crystal, and the semilocal search for the defect's structures."]}}